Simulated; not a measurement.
{"formula": "Ag3RuO4", "space_group": "P4_122", "property": "Mössbauer parameters", "of": {"nucleus": "99Ru"}, "method": {"name": "r²SCAN", "program": "dft", "known_error": "In our tests its isomer shifts missed 11 measured ones by 0.06 mm/s on average, of a range of 1.9."}, "notes": ["The parameters are for atoms at rest. Velocities are for the γ ray of 89.4 keV. The coupling is eQVzz, for the excited level's tabulated quadrupole moment Q of +231 mb (Stone, IAEA, INDC(NDS)-0833, 2021).", "The hyperfine field rests on the calculated magnetic order, leaves out its orbital and dipolar parts, which can be as large, and isn't given as a value. In our tests on two oxides, with parallel spins, it was 0.9 and 2.9 times the measured one.", "The isomer shift is against Ru metal, from the density at the nucleus by a straight line that is fitted to the measured shifts of 11 sites. Four of those are complex ions, which we calculated in salts of our own choice. We haven't compared this nucleus's calculated couplings with measured ones.", "The gradients are those of the magnetic state, whose order, uneven filling of the orbitals or slight distortion can give a site a gradient or an asymmetry that the structure's symmetry forbids.", "The gradient at Ru depends on how its open d shell is filled, which spin–orbit coupling, left out here, can change. In our tests on four salts of Fe with nearly degenerate d orbitals, the splittings were mostly 1.6 to 3 times too large.", "The remaining notes are on the crystal's structure and ground state.", "r²SCAN can choose the wrong magnetic order, or give one to a crystal that really has none."], "caution": "The crystal's structure or ground state is in some doubt; see the notes after the results.", "values": {"sites": {"Ru": {"isomer_shift_mm_per_s": -0.02, "quadrupole_coupling_mm_per_s": 0.14, "Vzz_1e21_V_per_m2": 1.84, "asymmetry": 0.58, "Vzz_axis": "at 76° to its shortest bond (to O)", "contact_hyperfine_field_T": null}}}, "structure": {"cell": {"a": 7.138, "c": 8.384}, "sites": [["Ag", "4a", 0, 0.1888, 0], ["Ag", "4a", 0, 0.743, 0], ["Ag", "4b", 0.5, 0.7996, 0], ["Ru", "4b", 0.5, 0.2844, 0], ["O", "8d", 0.0967, 0.3077, 0.7369], ["O", "8d", 0.3063, 0.486, 0.9829]], "relaxed_in": "r²SCAN", "starting_structure": "a measured one from the Crystallography Open Database"}, "ground_state": {"method": "r²SCAN", "program": "dft", "energy_above_hull_meV_per_atom": 16, "magnetic_order": "antiferromagnetic"}, "notes_on_the_results": {"notes": ["At Ru the calculation gives a contact hyperfine field of size 40.7 T.", "By Löwdin's projections, Ru's d orbitals hold 5.99 electrons, and dxy + dx²−y² − (dxz + dyz)/2 − dz² is +0.02, with z along the axis of Vzz. These counts move charge from anions to cations, so they compare only between sites with like neighbours, and to about 0.03 electron. A positive imbalance makes Vzz more positive, but uneven p orbitals, which aren't counted, often outweigh it.", "The remaining notes are on the crystal's structure and ground state.", "Without a U, the gap in r²SCAN of a compound with moments on an open d shell can be several times too narrow.", "The ground state leaves out spin–orbit coupling, which is strong on Ru, and can change or remove the moments, and with them the order and any gap."]}, "run_times": {"this_property": ["r²SCAN single point with electric field gradients (64 atoms, 48 k-points, spin-polarised): 3.4 min on 16 vCPUs (AMD EPYC).", "r²SCAN single point (64 atoms, 48 k-points, spin-polarised): 5.3 min on 16 vCPUs (AMD EPYC).", "Together these used 2.3 vCPU-hours."]}}